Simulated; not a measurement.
{"material": "amorphous Si₆₅Al₁₈Ti₁₁Zr₆ oxide", "nominal_atomic_percent": {"Al": 6.19, "O": 65.64, "Si": 22.34, "Ti": 3.78, "Zr": 2.06}, "how_its_cells_were_made": "The learned potential PET-MAD-S 1.6 cooled 6 melts of about 98 atoms (starting temperature 3800 to 4400 K) at 83 to 97 K/ps, with its pressure corrected to DFT's, to 45% of their starting temperature, and then to 300 K in a few ps. VASP, in r²SCAN+rVV10 without spin, then relaxed each glass's atoms and volume at 0 K. Springs kept the hot anions from pairing. So fast a quench leaves more disorder than a real glass has, and the composition may really crystallise or unmix.", "cell": "Number 2 of 6. One cell's values scatter about the glass's.", "atoms_in_the_cell": {"Al": 6, "O": 65, "Si": 22, "Ti": 4, "Zr": 2}, "structure": {"method": "A learned potential's quench, last relaxed in r²SCAN+rVV10 by our DFT code.", "cubic_cell_side_angstrom": 11.465, "positions_angstrom": {"Al": [[10.73, 7.09, 8.43], [4.49, 5.66, 4.66], [2.09, 5.97, 7.33], [0.09, 2.11, 4.78], [8.03, 1.89, 1.17], [10.82, 8.26, 11.42]], "O": [[1.0, 10.42, 6.95], [1.79, 4.39, 6.66], [10.39, 6.98, 1.11], [9.61, 10.02, 5.21], [7.23, 8.1, 11.15], [6.64, 10.22, 8.02], [3.19, 8.16, 11.02], [9.7, 5.53, 3.23], [0.86, 8.93, 0.45], [10.33, 1.07, 5.33], [5.0, 1.02, 4.23], [7.92, 0.29, 6.26], [10.04, 11.2, 7.57], [5.55, 2.66, 9.13], [0.65, 9.84, 4.38], [10.13, 10.42, 2.64], [5.1, 6.62, 10.18], [6.15, 5.34, 4.97], [5.65, 8.12, 1.67], [1.7, 2.1, 5.38], [5.04, 3.05, 2.64], [3.55, 6.33, 6.2], [7.62, 5.78, 10.21], [9.21, 0.56, 0.78], [9.38, 5.9, 8.18], [7.69, 9.87, 1.57], [2.9, 11.06, 5.21], [6.96, 2.83, 4.46], [4.38, 10.12, 3.27], [3.57, 3.88, 4.72], [8.09, 7.38, 2.19], [7.37, 2.4, 11.13], [7.99, 3.61, 8.83], [2.48, 3.38, 2.15], [5.56, 0.96, 7.14], [6.81, 7.71, 8.56], [4.49, 8.84, 8.98], [1.59, 6.35, 0.48], [6.92, 1.25, 2.33], [2.73, 0.66, 2.84], [5.19, 8.58, 6.57], [10.72, 1.94, 10.05], [0.09, 2.07, 2.99], [3.65, 2.69, 7.14], [0.27, 10.65, 9.48], [9.9, 4.46, 10.3], [2.78, 6.74, 8.74], [7.59, 1.04, 8.83], [11.33, 4.33, 1.32], [10.65, 8.72, 8.0], [10.3, 8.02, 3.6], [10.8, 3.49, 7.94], [2.5, 8.62, 5.86], [0.31, 6.3, 7.24], [8.99, 3.07, 2.04], [11.02, 7.04, 10.16], [0.84, 4.22, 10.12], [4.0, 5.49, 2.97], [2.67, 8.12, 2.14], [6.12, 3.55, 6.8], [9.89, 9.77, 0.08], [4.53, 7.55, 4.39], [1.09, 0.94, 0.51], [8.5, 4.45, 5.96], [10.94, 3.77, 4.77]], "Si": [[9.48, 11.42, 6.06], [11.24, 10.2, 8.01], [3.93, 7.9, 5.87], [2.65, 3.22, 5.98], [5.8, 8.88, 8.04], [11.0, 3.43, 9.54], [1.72, 10.03, 5.59], [9.62, 6.96, 2.55], [8.67, 4.96, 9.33], [3.82, 7.52, 9.69], [6.66, 7.05, 10.04], [9.15, 10.5, 1.35], [3.74, 3.92, 2.98], [6.98, 4.08, 5.52], [2.06, 7.9, 0.65], [3.77, 0.03, 3.91], [6.96, 0.26, 7.56], [7.18, 8.35, 1.28], [6.03, 2.01, 3.42], [10.55, 9.57, 3.97], [5.19, 2.49, 7.55], [7.12, 2.43, 9.57]], "Ti": [[10.35, 3.85, 2.77], [1.6, 1.78, 2.03], [4.29, 8.43, 2.77], [0.15, 5.43, 11.39]], "Zr": [[10.4, 4.71, 6.47], [11.06, 0.26, 10.95]]}}, "density": {"method": "The volume that VASP's r²SCAN+rVV10 gave after the learned potential's quench.", "known_error": "It was 4% from the measured density (root mean square) in 45 oxide glasses and dense films.", "g_per_cm3": 2.42}, "thermal_conductivity": {"method": "Calculated by the harmonic theory of Allen and Feldman, in r²SCAN+rVV10 without spin, by our plane-wave PAW DFT code. That relaxed the cell's atoms again at its volume, to 0.003 eV/Å, and found its force constants by perturbation theory, at 500 eV and Γ. They were interpolated to 4×4×4 wavevectors, with the long-ranged forces of the Born charges. A mode's diffusivity sums its couplings to the others by the heat flux, and we gave that sum's delta function a Gaussian's standard deviation of 1.4 meV, which is four spacings of the lower half of the modes. The modes have Bose–Einstein statistics, and the structure is frozen at every temperature. Anharmonicity, the long free paths of sound waves, any electrons' heat and a film's interfaces are left out.", "known_error": "It usually reads low, and it failed its check on films. For about 55 bulk oxide glasses at room temperature, it gave a median 0.8 of the measured value, and 0.65 to 1.1 for eight in ten. About a quarter of those were measured as diffusivities, which we multiplied by our own heat capacities. For 19 oxide and nitride films the median was 0.8 too, but that range was 0.5 to 1.6, and it predicted the changes between one laboratory's films no better than assuming none. In–Zn and In–Ga–Zn oxides read 0.45 to 0.75, and no oxide of Hf or Zr could be checked. Other temperatures are nearly unchecked, and the cold values can be much lower still, as Si₃N₄'s was at 100 K.", "at_300_k_w_per_m_k": 0.826, "along_x_y_and_z_at_300_k_w_per_m_k": [0.843, 0.861, 0.775], "by_temperature_w_per_m_k": {"100 K": 0.431, "150 K": 0.585, "200 K": 0.692, "250 K": 0.769, "300 K": 0.826, "400 K": 0.907, "500 K": 0.957, "600 K": 0.99}}, "dielectric_response": {"method": "Perturbation theory in r²SCAN+rVV10 by our DFT code, on a shifted 2×2×2 mesh, with the ions' part from the harmonic modes at Γ. One soft mode can dominate that part in a cell.", "known_error": "These weren't themselves checked against measurements. In 356 oxide cells both constants were a median 2% above those of a method in VASP, whose static constant erred by about 25% against measured oxides. That one was 1.6 to 1.8 times too high for five of nine films with much La or Zr, and only 0.4 to 0.6 of the four highest measured constants, those of Nb₂O₅, SrTa₂O₆, LaLuO₃ and a bismuth borate.", "electronic_dielectric_constant": 2.43, "static_dielectric_constant": 5.11, "mean_born_charges_e": {"Al": 2.7, "O": -1.76, "Si": 3.31, "Ti": 3.98, "Zr": 4.54}}, "run_times": ["r²SCAN+rVV10 relaxation, perturbation theory with a field and Allen–Feldman sums in our DFT code (99 atoms): 509 s on 16 vCPUs (AMD EPYC)."]}